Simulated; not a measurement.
{"formula": "Sr3MgIrO6", "space_group": "R-3c", "property": "electric field gradients and quadrupole couplings", "method": {"name": "r²SCAN", "program": "dft", "known_error": "These runs use the DFT code's usual PAW data, as the ground state did."}, "notes": ["The gradients are for atoms at rest. Vzz is the tensor's principal value of largest size. A coupling is the size of eQVzz/h, for the isotope's tabulated quadrupole moment Q (Stone, IAEA, INDC(NDS)-0833, 2021).", "Spin–orbit coupling is left out, which can move the gradients at and beside Ir. In our tests it moved some heavy elements' by next to nothing, and Bi's in Bi₂Se₃ by over half.", "The gradient at Ir depends on how its open d shell is filled, which spin–orbit coupling, left out here, can change. In our tests on four salts of Fe with nearly degenerate d orbitals, the splittings were mostly 1.6 to 3 times too large.", "The remaining notes are on the crystal's structure and ground state.", "The magnetic orders were compared without spin–orbit coupling, which is strong on Ir, and can change which is lowest.", "r²SCAN can choose the wrong magnetic order, or give one to a crystal that really has none."], "caution": "The crystal's structure or ground state is in some doubt; see the notes after the results.", "structure": {"cell": {"a": 9.643, "c": 11.097}, "sites": [["Sr", "18e", 0.3649, 0, 0.25], ["Mg", "6a", 0, 0, 0.25], ["Ir", "6b", 0, 0, 0], ["O", "36f", 0.0205, 0.1718, 0.3847]], "relaxed_in": "r²SCAN", "starting_structure": "a calculated one from the Materials Project"}, "values": {"sites": {"Sr": {"Vzz_1e21_V_per_m2": 4.12, "asymmetry": 0.17, "isotope": "87Sr", "quadrupole_coupling_size_MHz": 30.4, "highest_NQR_line_MHz": 5.05}, "Mg": {"Vzz_1e21_V_per_m2": -1.56, "asymmetry": 0.21, "isotope": "25Mg", "quadrupole_coupling_size_MHz": 7.51, "highest_NQR_line_MHz": 2.23}, "Ir": {"Vzz_1e21_V_per_m2": -26.4, "asymmetry": 0.28, "Vzz_axis": "towards a neighbouring O", "isotope": "191Ir", "quadrupole_coupling_size_MHz": 520, "highest_NQR_line_MHz": 263}, "O": {"Vzz_1e21_V_per_m2": 8.45, "asymmetry": 0.19, "isotope": "17O", "quadrupole_coupling_size_MHz": 5.23, "highest_NQR_line_MHz": 1.56}}}, "ground_state": {"method": "r²SCAN", "program": "dft", "energy_above_hull_meV_per_atom": 0, "magnetic_order": "ferromagnetic", "kind_of_order_is_decided_in_this_method": false}, "notes_on_the_results": {"notes": ["By Löwdin's projections in the DFT code, Ir's d orbitals hold 7.08 electrons, and dxy + dx²−y² − (dxz + dyz)/2 − dz² is −0.47, with z along the axis of Vzz. These counts move charge from anions to cations, so they compare only between sites with like neighbours, and to about 0.03 electron. A positive imbalance makes Vzz more positive, but uneven p orbitals, which aren't counted, often outweigh it.", "The gradient at Ir is less sure than the known error says.", "The gradients are those of the magnetic state, whose order, uneven filling of the orbitals or slight distortion can give a site a gradient or an asymmetry that the structure's symmetry forbids. Where it makes a site's atoms differ, the largest is given. Vzz runs from +3.97 to +4.12 at Sr and from +7.21 to +8.45 at O. An NQR line leaves out the hyperfine field of that order, which would split it.", "The remaining notes are on the crystal's structure and ground state.", "The magnetic order is undecided, since the lowest states are too close to rank with confidence.", "A distortion to a lower symmetry strains the crystal by up to 1.1% and shifts atoms by up to 0.05 Å, which is averaged out in the structure that is given.", "Without a U, the gap in r²SCAN of a compound with moments on an open d shell can be several times too narrow.", "We don't give the band gap with spin–orbit coupling, which is in doubt."]}, "run_times": {"this_property": ["r²SCAN single point with electric field gradients (44 atoms, 200 k-points, spin-polarised): 6.8 min on 16 vCPUs (Intel Xeon).", "r²SCAN single point with electric field gradients on a coarser k-mesh as a check (44 atoms, 90 k-points, spin-polarised): 2.1 min on 16 vCPUs (Intel Xeon).", "r²SCAN single point (44 atoms, 256 k-points, spin-polarised): 5.3 min on 16 vCPUs (AMD EPYC).", "Together these used 3.8 vCPU-hours."]}}